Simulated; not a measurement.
{"formula": "Li2PbCdO4", "space_group": "I-42m", "property": "spin–orbit splittings at the band edges", "method": {"name": "r²SCAN with spin–orbit coupling", "program": "dft", "known_error": "In our tests on 11 semiconductors with no atom heavier than tellurium, r²SCAN's split-off energies were typically 5% under the measured ones (in Carrier and Wei, arXiv:cond-mat/0403409), while its gaps are usually too narrow, and its spin splittings have had only one test against measurement (Sakano et al., arXiv:1205.3005)."}, "notes": ["The bands, and so the gap, were made self-consistent with spin–orbit coupling, with no atom moved.", "Coordinates of k are in the reciprocal axes of the conventional cell.", "The remaining notes are on the crystal's structure and ground state.", "The gap of an oxide of Zn, Cd, In or tetravalent Sn in r²SCAN is often half the real one."], "caution": "Some of these results are doubtful; see the notes after them.", "structure": {"cell": {"a": 5.165, "c": 7.551}, "sites": [["Li", "4d", 0, 0.5, 0.25], ["Pb", "2a", 0, 0, 0], ["Cd", "2b", 0, 0, 0.5], ["O", "8i", 0.2397, 0.2397, 0.1486]], "relaxed_in": "r²SCAN", "starting_structure": "a calculated one from the Alexandria database"}, "values": {"r²SCAN_gap_without_the_coupling_eV": 1.12, "r²SCAN_gap_with_the_coupling_eV": 1.13, "valence_top_at": "near k = (0.29, 0.29, 0.83)", "conduction_bottom_at": "Γ", "valence_spin_splitting_meV": 6, "conduction_spin_splitting_meV": 0, "conduction_spin_splitting_coefficient_α_eV_Å": 0.09}, "ground_state": {"method": "r²SCAN", "program": "dft", "energy_above_hull_meV_per_atom": 42, "magnetic_order": "none"}, "notes_on_the_results": {"notes": ["r²SCAN's gap with the coupling, 1.13 eV, is well under HSE06's with spin–orbit coupling, 2.05, which can make the spin splittings many times too large.", "Without the coupling, neither edge is a threefold level that lies clear of the other bands, so no split-off energy is given.", "Spins at the valence edge: the band's two branches lie 5.7 meV apart. The edge is a valley away from the k-points at which time reversal makes them meet, so it has no linear coefficient.", "Spins at the conduction edge: the band's two branches lie within 1 meV of each other. Near Γ they part by 2αk, with a linear coefficient α of 0.09 eV Å across [0 0 1] and next to nothing along it. The spins turn the opposite way to k as k goes round the point, in Dresselhaus's pattern. Their component along any one axis makes up at most 50% of their squared length, with each direction of k weighted by its splitting squared. Rashba's pattern makes up 0% of the spins' squared length, with the same weights."]}, "run_times": {"this_property": ["r²SCAN+SOC single point with band energies (8 atoms, 5×5×5 k-mesh, with a search for the band edges over many further k-points): 10 s on 16 vCPUs (Intel Xeon)."]}}